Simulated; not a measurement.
{"formula": "Ba2S3", "space_group": "I4_1md", "property": "band gap under pressure", "method": {"name": "r²SCAN+rVV10, from cells of slightly less and more volume with the shape and atoms relaxed, at 0 K", "program": "dft", "known_error": "In our tests of r²SCAN on nine mostly stiff crystals without moments, the gap's dE/d ln V was on average 1.0 eV from the measured one and its dE/dP 7 meV per GPa, though a soft crystal's error per GPa can be many times that."}, "notes": ["The remaining notes are on the crystal's structure and ground state.", "The gap in r²SCAN+rVV10 is typically 20 to 30% too narrow, by our tests."], "caution": "Some of these results are doubtful; see the notes after them.", "values": {"gap_slope_with_pressure_meV_per_GPa": -21.9, "gap_slope_with_log_volume_eV": 0.83, "least_direct_gap_slope_with_log_volume_eV": 0.85, "hydrostatic_bulk_modulus_GPa": 38.0}, "structure": {"cell": {"a": 5.949, "c": 16.089}, "sites": [["Ba", "4a", 0, 0, 0], ["Ba", "4a", 0, 0, 0.4003], ["S", "4a", 0, 0, 0.1978], ["S", "8b", 0, 0.3227, 0.8376]], "relaxed_in": "r²SCAN+rVV10", "starting_structure": "a calculated one from the Materials Project"}, "ground_state": {"method": "r²SCAN+rVV10", "program": "dft", "energy_above_hull_meV_per_atom": 39, "band_gap_eV": 1.8, "magnetic_order": "none"}, "notes_on_the_results": {"notes": ["With 2% less and more volume (steps of 0.02 in ln V), and the shape and atoms relaxed, the pressure changes by +0.80 and −0.72 GPa, which is a bulk modulus of 38.0 GPa. Each 1% of volume changes a by 0.44% and c by 0.11%.", "The r²SCAN+rVV10 gap changes by −16 meV when squeezed and by +17 meV when stretched, so dE/d ln V is 0.83 eV and dE/dP is −21.9 meV per GPa.", "The least direct gap changes by −17 meV when squeezed and by +17 meV when stretched, so its dE/d ln V is 0.85 eV and its dE/dP is −22.5 meV per GPa.", "A slope of under 1 eV in the volume is within the method's error, so even its sign is unsure."]}, "run_times": {"this_property": ["r²SCAN+rVV10 relaxation in a fixed cell, 5 runs (10 atoms, 147 k-points): from 7 s (2 steps) to 11 s (3 steps) on 16 vCPUs (AMD EPYC), summing to 44 s.", "r²SCAN+rVV10 single point with band energies, 3 runs (10 atoms, 32 k-points, bands at 34 k-points): 13 to 15 s each on 4 vCPUs (AMD EPYC), summing to 42 s.", "Together these used 15 vCPU-minutes."]}}